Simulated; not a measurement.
{"formula": "C11H13BrN2O2S2", "space_group": "P-1", "property": "relaxed structure and formation energy", "method": {"name": "r²SCAN+rVV10", "program": "dft", "known_error": "On molecular and organic crystals with hydrogen in our tests, none with a Hubbard U, it put 14 formation energies 0.1 eV per atom below their measured enthalpies, and made volumes 5% too small, on average. Its competing phases and elements may have used any of our builds. Put on one zero, their energies agreed within 0.13 meV per atom in nine of ten, but about one magnetic run in fifty ended in another state."}, "notes": ["The hull is built from a list of measured and predicted phases of these elements, in the same method. Most of those were relaxed by a learned potential and then loosely by DFT, which in a few left the potential's cell as it was.", "The formation energy leaves out zero-point energy, which matters with so much hydrogen, and in our tests those of compounds rich in N–H bonds lay 0.06 to 0.19 eV per atom below their measured enthalpies.", "The cohesive energy is relative to free atoms, and not to free molecules.", "An organic compound can lie far above the hull and still keep, since its bonds change only over high barriers.", "The groups are judged by their atoms' distances, and leave out bonds to metals.", "A label such as C1 counts that element's sites, in the structure's order.", "The formation energy is relative to graphite, H₂ molecules, O₂ molecules, N₂ molecules, orthorhombic S₈ and solid Br₂.", "Our list of phases has no other structure of this formula, so none was compared.", "In a crystal of molecules, the gap in r²SCAN+rVV10 was typically 35 to 45% narrower than by G₀W₀ in our tests."], "structure": {"cell": {"a": 5.189, "b": 11.38, "c": 12.393, "alpha": 103.88, "beta": 101.03, "gamma": 103.59}, "sites": [["C", "2i", 0.0045, 0.261, 0.0698], ["C", "2i", 0.0318, 0.7235, 0.5313], ["C", "2i", 0.1351, 0.0784, 0.3633], ["C", "2i", 0.2193, 0.3399, 0.8995], ["C", "2i", 0.239, 0.229, 0.9239], ["C", "2i", 0.3309, 0.3743, 0.8142], ["C", "2i", 0.3703, 0.1511, 0.8607], ["C", "2i", 0.4119, 0.6598, 0.3338], ["C", "2i", 0.465, 0.0284, 0.1596], ["C", "2i", 0.4632, 0.3003, 0.751], ["C", "2i", 0.4789, 0.1872, 0.7763], ["H", "2i", 0.0575, 0.7892, 0.8707], ["H", "2i", 0.0603, 0.0963, 0.2824], ["H", "2i", 0.1086, -0.0224, 0.3497], ["H", "2i", 0.1422, 0.3554, 0.1184], ["H", "2i", 0.1194, 0.4, 0.9466], ["H", "2i", 0.1756, 0.7316, 0.9873], ["H", "2i", 0.1578, 0.5749, 0.4555], ["H", "2i", 0.2532, 0.9712, 0.1444], ["H", "2i", 0.3502, 0.1321, 0.4021], ["H", "2i", 0.4163, 0.5674, 0.3431], ["H", "2i", 0.4187, 0.8701, 0.2725], ["H", "2i", 0.4397, 0.9297, 0.7479], ["H", "2i", 0.4643, 0.1013, 0.117], ["O", "2i", 0.1438, 0.1876, 1.0056], ["O", "2i", 0.3811, 0.0466, 0.8927], ["N", "2i", 0.1675, 0.6682, 0.4626], ["N", "2i", 0.2927, 0.7271, 0.395], ["S", "2i", 0.067, 0.882, 0.5388], ["S", "2i", 0.151, 0.3565, 0.398], ["Br", "2i", 0.2868, 0.5263, 0.7847]], "relaxed_in": "r²SCAN+rVV10", "before_relaxation": {"source": "a measured one from the Crystallography Open Database", "space_group": "P-1", "cell": {"a": 5.246, "b": 11.781, "c": 12.4, "alpha": 102.35, "beta": 100.93, "gamma": 101.87}, "sites": [["C", "2i", 0.006, 0.2495, 0.0675], ["C", "2i", 0.0231, 0.7144, 0.5251], ["C", "2i", 0.1501, 0.0933, 0.377], ["C", "2i", 0.2229, 0.3338, 0.8994], ["C", "2i", 0.2405, 0.2269, 0.92], ["C", "2i", 0.3386, 0.3734, 0.8172], ["C", "2i", 0.3727, 0.1538, 0.8573], ["C", "2i", 0.3977, 0.6534, 0.3286], ["C", "2i", 0.4637, 0.0214, 0.1644], ["C", "2i", 0.4722, 0.3035, 0.7539], ["C", "2i", 0.4848, 0.1938, 0.7762], ["H", "2i", 0.0597, 0.7943, 0.8821], ["H", "2i", 0.0899, 0.1146, 0.3077], ["H", "2i", 0.1296, 0.0081, 0.3607], ["H", "2i", 0.1296, 0.3245, 0.1114], ["H", "2i", 0.1332, 0.381, 0.9402], ["H", "2i", 0.1419, 0.7352, 0.9808], ["H", "2i", 0.164, 0.5879, 0.4572], ["H", "2i", 0.2826, 0.9737, 0.1494], ["H", "2i", 0.3358, 0.1345, 0.4101], ["H", "2i", 0.3999, 0.5773, 0.3379], ["H", "2i", 0.4279, 0.8543, 0.2652], ["H", "2i", 0.4618, 0.9503, 0.7548], ["H", "2i", 0.4644, 0.0888, 0.1325], ["O", "2i", 0.1403, 0.1803, 0.9992], ["O", "2i", 0.3795, 0.0498, 0.8855], ["N", "2i", 0.1556, 0.6602, 0.4578], ["N", "2i", 0.2802, 0.7179, 0.3886], ["S", "2i", 0.0458, 0.864, 0.5253], ["S", "2i", 0.1489, 0.3592, 0.4002], ["Br", "2i", 0.2993, 0.5229, 0.793]]}}, "values": {"formation_energy_eV_per_atom": -0.099, "energy_above_hull_meV_per_atom": 305, "cohesive_energy_eV_per_atom": 4.55, "band_gap_eV": 2.27, "gap_is_direct": false, "least_direct_gap_eV": 2.29, "density_g_per_cm3": 1.74, "volume_Å3_per_atom": 10.75, "magnetic_order": "none", "covalent_groups_of_non_metals_per_formula_unit": {"C11H13BrN2O2S2": 1}, "dimensions_of_bonding": 0, "is_polar": false, "nearest_neighbours_Å": {"H–N": 1.03, "C–H": 1.08, "C–N": 1.29, "C–O": 1.34, "C–C": 1.38, "C–S": 1.67, "C–Br": 1.91}, "neighbours": {"C1 and C9": "3 H at 1.09 Å and 1 O at 1.43 Å", "C2": "1 N at 1.34 Å and 2 S at 1.67 and 1.75 Å", "C3": "3 H at 1.09 Å and 1 S at 1.79 Å", "C4 and C11": "1 H at 1.08 Å and 2 C at 1.38 to 1.41 Å (C–C–C 120 to 122°)", "C5 and C7": "1 O at 1.34 to 1.35 Å and 2 C at 1.38 to 1.42 Å", "C6": "2 C at 1.39 and 1.40 Å (122° apart) and 1 Br at 1.91 Å", "C8": "1 H at 1.09 Å, 1 N at 1.29 Å and 1 C at 1.44 Å (N–C–C 123°)", "C10": "3 C (1 at 1.40, 1 at 1.41 and 1 at 1.44 Å)", "H1, H2, H3, H4, H5, H6, H8, H9, H10, H11, H12 and H13": "1 C at 1.08 to 1.09 Å", "H7": "1 N at 1.03 Å, facing 1 S at 2.41 Å (N–H···S 167°)", "O1 and O2": "2 C at 1.34 to 1.43 Å (117 to 118° apart)", "N1": "1 H at 1.03 Å, 1 C at 1.34 Å and 1 N at 1.36 Å (C–N–N 122°)", "N2": "1 C at 1.29 Å and 1 N at 1.36 Å (C–N–N 114°)", "S1": "2 C at 1.75 and 1.79 Å (101° apart)", "S2": "1 C at 1.67 Å", "Br": "1 C at 1.91 Å"}, "lowest_mixture_of_other_formulas": [{"formula": "C", "share_of_atoms": 0.347}, {"formula": "H2O", "space_group": "R-3", "share_of_atoms": 0.194, "formation_energy_eV_per_atom": -1.067, "structure_is_from": "the Materials Project"}, {"formula": "NH4Br", "space_group": "P-43m", "share_of_atoms": 0.194, "formation_energy_eV_per_atom": -0.6, "structure_is_from": "the Materials Project"}, {"formula": "(NH4)2S5", "space_group": "P2_1/c", "share_of_atoms": 0.181, "formation_energy_eV_per_atom": -0.3, "structure_is_from": "the Materials Project"}, {"formula": "(NH4)2S", "space_group": "Fm-3m", "share_of_atoms": 0.044, "formation_energy_eV_per_atom": -0.377, "structure_is_from": "OQMD"}, {"formula": "CH4", "space_group": "I-43m", "share_of_atoms": 0.04, "formation_energy_eV_per_atom": -0.258, "structure_is_from": "the Materials Project"}], "energy_above_that_mixture_meV_per_atom": 305}, "measured": ["Measured at 294 K: a = 5.246 Å, b = 11.781 Å, c = 12.400 Å, α = 102.35°, β = 100.93° and γ = 101.87° (Fan et al., Acta Crystallographica E, 2011; COD 2232503). The relaxed volume is 6.2% smaller. In the measured cell, the relaxed fractional coordinates put every atom but H within 0.24 Å of its measured place, and every H within 0.35 Å. A measured place of H is often rough, above all where it was found with X-rays, which hardly see H and put it too near the atom that it is bonded to."], "notes_on_the_results": {"notes": ["DFT reaches this structure both by itself and after a learned potential has taken the relaxation's first steps. No distortion of lower symmetry was looked for, except any that an order of spins or orbitals brings, so the crystal may be unstable against one.", "Its volume ends 6% smaller than in the measured structure from which it began. The calculation leaves out thermal and zero-point expansion.", "The strongest bonds, judged by their lengths, form separate C₁₁H₁₃O₂N₂S₂Br groups, and the shortest contact between those is H–H at 2.38 Å. Between atoms other than H it is O–O at 3.23 Å.", "No moments survive from a start with parallel spins.", "The band gap is indirect, from the zone-boundary point k = (0.5, 0, 0) to a point near k = (−0.41, 0.58, 0.46). The least direct gap lies at a point near k = (−0.44, 0.69, 0.25). Here k is in the reciprocal axes of the conventional cell."]}, "run_times": {"relaxation_and_ground_state": ["The learned potential PET-MAD, first guess at the structure, which DFT may not use (62 atoms): 46 s on 4 vCPUs (AMD EPYC).", "r²SCAN+rVV10 single point, 2 runs (62 atoms, 16 k-points, spin-polarised): 16 s each on 16 vCPUs (AMD EPYC).", "r²SCAN+rVV10 relaxation, 4 runs (62 atoms): from 14 s (16 k-points, 2 steps) to 47 s (16 k-points, 15 steps) on 16 vCPUs (AMD EPYC), summing to 2.1 min.", "r²SCAN+rVV10 single point with band energies, 3 runs (62 atoms, 16 k-points): from 11 s (bands at 15 k-points) to 23 s (bands at 82 k-points) on 16 vCPUs (AMD EPYC), summing to 55 s.", "Together these used 60 vCPU-minutes."]}}